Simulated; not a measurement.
{"series": "On α-AlF₃(01-12) at its fivefold site, BL₃ hands one L to one Al atom, and leaves with one of the surface's halogen atoms", "what_changes": "the ligand L", "about": "These values are gathered from the members' own records, and the series may have further members that aren't given here. A pair of members is compared in the methods that have both. The methods disagree on it if two put it in opposite orders, each by more than any stated margin, and it's otherwise too close to tell if one is within that margin. Signs are counted likewise. A percentage is null where the mean size is within the margin. Agreement between methods doesn't show that they're right.", "quantities": [{"quantity": "the barrier from the lowest earlier minimum on the surface to the saddle, in eV", "methods_and_checks": ["A model of a step in thermal atomic layer etching. Materials and reagents are varied systematically, so this pair needn't be a known or workable etch. A star marks what is bound to the surface. Each gas is the one written molecule, though some would condense or form dimers, as those of Al and Ga do strongly. Plane-wave PAW DFT on slabs in the DFT code, with no zero-point terms. A learned potential proposed the structures, r²SCAN+rVV10 converged them, and any other method is a single point on those. This sort missed our check against the temperatures at which chlorosilanes begin to exchange Cl for F on fluoride powders, which tests only an order. Over 14 cases, the path's highest point over the free reagent in r²SCAN+rVV10 put 16 of 22 like pairs (73%) in the measured order, where the mark was 75% and chance gives 50%. No other reagent or sort of surface was tested. Si(CH₃)₄, which doesn't react, lay above SiCl₄ on 5 of the 5 fluorides that have both values, where the mark was 5 of 6. No single step's measured barrier was found. RPBE has no dispersion term, so can put a state that dispersion binds, as it does a large adsorbed molecule, far too high. The methods' agreement is therefore also counted without it. A search with twice the effort and another seed led DFT to a highest saddle or a product over 0.1 eV lower in 8 of 28 repeated cases (by up to 1.19 eV), and to another sort of outcome in 3. On bare oxides alone, it found a lower one in 4 of 7. "], "members": [{"member": "Br", "note": "F* + BBr₃ → Br* + BFBr₂. B goes to a terminal F that isn't bonded to that Al atom. The B–F bond forms before the path's start. A rough scan in DFT found no higher saddle on the way into that adduct. In r²SCAN+rVV10 this path's own products lie 0.3 eV above the saddle. Once the gas had left, the ligand moved to another atom.", "r²SCAN+rVV10": 0.58, "HSE06-D3(BJ)": 0.59, "rev-vdW-DF2": 0.53, "RPBE": 0.37, "ωB97M-V": 0.53}, {"member": "CH₃", "note": "F* + B(CH₃)₃ → CH₃* + BF(CH₃)₂. B goes to a terminal F that isn't bonded to that Al atom. In r²SCAN+rVV10 this path's own products lie 1.3 eV above the saddle.", "r²SCAN+rVV10": 0.67, "HSE06-D3(BJ)": 0.67, "rev-vdW-DF2": 0.66, "RPBE": 0.81, "ωB97M-V": 0.7}, {"member": "Cl", "note": "F* + BCl₃ → Cl* + BFCl₂. B goes to a terminal F that isn't bonded to that Al atom. The B–F bond forms before the path's start. A rough scan in DFT found no higher saddle on the way into that adduct. In r²SCAN+rVV10 this path's own products lie 0.4 eV above the saddle. In r²SCAN+rVV10 another proposed path, which wasn't followed, has a saddle 0.2 eV lower. Once the gas had left, the ligand moved to another atom. Its own record lists a doubt. Its saddle is very loose, or another motion's.", "r²SCAN+rVV10": 0.46, "HSE06-D3(BJ)": 0.5, "rev-vdW-DF2": 0.46, "RPBE": 0.42, "ωB97M-V": 0.44}], "agreement": {"margin": 0.03, "all methods but RPBE": {"on_each_member's_sign": {"agree": 3, "disagree": 0}, "on_each_pair's_order": {"agree": 3, "disagree": 0}}, "all methods": {"on_each_member's_sign": {"agree": 3, "disagree": 0}, "on_each_pair's_order": {"agree": 2, "disagree": 1}}, "HSE06-D3(BJ) against r²SCAN+rVV10": {"on_each_member's_sign": {"agree": 3, "disagree": 0}, "on_each_pair's_order": {"agree": 3, "disagree": 0}, "mean_difference": 0.0167, "mean_absolute_difference_as_percent_of_the_mean_size": 2.9, "mean_absolute_difference_in_changes_between_members_as_percent_of_their_mean_size": 19.0}, "rev-vdW-DF2 against r²SCAN+rVV10": {"on_each_member's_sign": {"agree": 3, "disagree": 0}, "on_each_pair's_order": {"agree": 3, "disagree": 0}, "mean_difference": -0.02, "mean_absolute_difference_as_percent_of_the_mean_size": 3.5, "mean_absolute_difference_in_changes_between_members_as_percent_of_their_mean_size": 23.8}, "ωB97M-V against r²SCAN+rVV10": {"on_each_member's_sign": {"agree": 3, "disagree": 0}, "on_each_pair's_order": {"agree": 3, "disagree": 0}, "mean_difference": -0.0133, "mean_absolute_difference_as_percent_of_the_mean_size": 5.8, "mean_absolute_difference_in_changes_between_members_as_percent_of_their_mean_size": 38.1}, "RPBE against r²SCAN+rVV10": {"on_each_member's_sign": {"agree": 3, "disagree": 0}, "on_each_pair's_order": {"agree": 2, "disagree": 1}, "mean_difference": -0.0367, "mean_absolute_difference_as_percent_of_the_mean_size": 22.8, "mean_absolute_difference_in_changes_between_members_as_percent_of_their_mean_size": 166.7}}}, {"quantity": "the largest rise on the whole way from the reactants to the products, any desorption included, in eV", "methods_and_checks": ["A model of a step in thermal atomic layer etching. Materials and reagents are varied systematically, so this pair needn't be a known or workable etch. A star marks what is bound to the surface. Each gas is the one written molecule, though some would condense or form dimers, as those of Al and Ga do strongly. Plane-wave PAW DFT on slabs in the DFT code, with no zero-point terms. A learned potential proposed the structures, r²SCAN+rVV10 converged them, and any other method is a single point on those. This sort missed our check against the temperatures at which chlorosilanes begin to exchange Cl for F on fluoride powders, which tests only an order. Over 14 cases, the path's highest point over the free reagent in r²SCAN+rVV10 put 16 of 22 like pairs (73%) in the measured order, where the mark was 75% and chance gives 50%. No other reagent or sort of surface was tested. Si(CH₃)₄, which doesn't react, lay above SiCl₄ on 5 of the 5 fluorides that have both values, where the mark was 5 of 6. No single step's measured barrier was found. RPBE has no dispersion term, so can put a state that dispersion binds, as it does a large adsorbed molecule, far too high. The methods' agreement is therefore also counted without it. A search with twice the effort and another seed led DFT to a highest saddle or a product over 0.1 eV lower in 8 of 28 repeated cases (by up to 1.19 eV), and to another sort of outcome in 3. On bare oxides alone, it found a lower one in 4 of 7. "], "members": [{"member": "Br", "note": "F* + BBr₃ → Br* + BFBr₂. B goes to a terminal F that isn't bonded to that Al atom. The B–F bond forms before the path's start. A rough scan in DFT found no higher saddle on the way into that adduct. In r²SCAN+rVV10 this path's own products lie 0.3 eV above the saddle. Once the gas had left, the ligand moved to another atom. In r²SCAN+rVV10 it is the leaving molecule's desorption (with any later settling of the surface), after the exchange, from the most strongly bound state that a separate search found, into which no path was calculated. Along the path alone it's 1.04 eV.", "r²SCAN+rVV10": 1.3, "HSE06-D3(BJ)": 1.2, "rev-vdW-DF2": 0.97, "RPBE": 0.64, "ωB97M-V": 1.23}, {"member": "CH₃", "note": "F* + B(CH₃)₃ → CH₃* + BF(CH₃)₂. B goes to a terminal F that isn't bonded to that Al atom. In r²SCAN+rVV10 this path's own products lie 1.3 eV above the saddle.", "r²SCAN+rVV10": 1.99, "HSE06-D3(BJ)": 1.84, "rev-vdW-DF2": 1.71, "RPBE": 1.26, "ωB97M-V": 1.9}, {"member": "Cl", "note": "F* + BCl₃ → Cl* + BFCl₂. B goes to a terminal F that isn't bonded to that Al atom. The B–F bond forms before the path's start. A rough scan in DFT found no higher saddle on the way into that adduct. In r²SCAN+rVV10 this path's own products lie 0.4 eV above the saddle. In r²SCAN+rVV10 another proposed path, which wasn't followed, has a saddle 0.2 eV lower. Once the gas had left, the ligand moved to another atom. In r²SCAN+rVV10 it is the leaving molecule's desorption (with any later settling of the surface), after the exchange, from the most strongly bound state that a separate search found, into which no path was calculated. Along the path alone it's 0.82 eV. Its own record lists a doubt.", "r²SCAN+rVV10": 1.23, "HSE06-D3(BJ)": 1.06, "rev-vdW-DF2": 0.94, "RPBE": 0.63, "ωB97M-V": 1.21}], "agreement": {"margin": 0.03, "all methods but RPBE": {"on_each_member's_sign": {"agree": 3, "disagree": 0}, "on_each_pair's_order": {"agree": 2, "disagree": 0, "too_close_to_tell": 1}}, "all methods": {"on_each_member's_sign": {"agree": 3, "disagree": 0}, "on_each_pair's_order": {"agree": 2, "disagree": 0, "too_close_to_tell": 1}}, "HSE06-D3(BJ) against r²SCAN+rVV10": {"on_each_member's_sign": {"agree": 3, "disagree": 0}, "on_each_pair's_order": {"agree": 3, "disagree": 0}, "mean_difference": -0.14, "mean_absolute_difference_as_percent_of_the_mean_size": 9.3, "mean_absolute_difference_in_changes_between_members_as_percent_of_their_mean_size": 9.2}, "rev-vdW-DF2 against r²SCAN+rVV10": {"on_each_member's_sign": {"agree": 3, "disagree": 0}, "on_each_pair's_order": {"agree": 2, "disagree": 0, "too_close_to_tell": 1}, "mean_difference": -0.3, "mean_absolute_difference_as_percent_of_the_mean_size": 19.9, "mean_absolute_difference_in_changes_between_members_as_percent_of_their_mean_size": 6.6}, "ωB97M-V against r²SCAN+rVV10": {"on_each_member's_sign": {"agree": 3, "disagree": 0}, "on_each_pair's_order": {"agree": 2, "disagree": 0, "too_close_to_tell": 1}, "mean_difference": -0.06, "mean_absolute_difference_as_percent_of_the_mean_size": 4.0, "mean_absolute_difference_in_changes_between_members_as_percent_of_their_mean_size": 9.2}, "RPBE against r²SCAN+rVV10": {"on_each_member's_sign": {"agree": 3, "disagree": 0}, "on_each_pair's_order": {"agree": 2, "disagree": 0, "too_close_to_tell": 1}, "mean_difference": -0.663, "mean_absolute_difference_as_percent_of_the_mean_size": 44.0, "mean_absolute_difference_in_changes_between_members_as_percent_of_their_mean_size": 17.1}}}, {"quantity": "the saddle's energy from the gas, in eV", "methods_and_checks": ["A model of a step in thermal atomic layer etching. Materials and reagents are varied systematically, so this pair needn't be a known or workable etch. A star marks what is bound to the surface. Each gas is the one written molecule, though some would condense or form dimers, as those of Al and Ga do strongly. Plane-wave PAW DFT on slabs in the DFT code, with no zero-point terms. A learned potential proposed the structures, r²SCAN+rVV10 converged them, and any other method is a single point on those. This sort missed our check against the temperatures at which chlorosilanes begin to exchange Cl for F on fluoride powders, which tests only an order. Over 14 cases, the path's highest point over the free reagent in r²SCAN+rVV10 put 16 of 22 like pairs (73%) in the measured order, where the mark was 75% and chance gives 50%. No other reagent or sort of surface was tested. Si(CH₃)₄, which doesn't react, lay above SiCl₄ on 5 of the 5 fluorides that have both values, where the mark was 5 of 6. No single step's measured barrier was found. RPBE has no dispersion term, so can put a state that dispersion binds, as it does a large adsorbed molecule, far too high. The methods' agreement is therefore also counted without it. A search with twice the effort and another seed led DFT to a highest saddle or a product over 0.1 eV lower in 8 of 28 repeated cases (by up to 1.19 eV), and to another sort of outcome in 3. On bare oxides alone, it found a lower one in 4 of 7. "], "members": [{"member": "Br", "note": "F* + BBr₃ → Br* + BFBr₂. B goes to a terminal F that isn't bonded to that Al atom. The B–F bond forms before the path's start. A rough scan in DFT found no higher saddle on the way into that adduct. In r²SCAN+rVV10 this path's own products lie 0.3 eV above the saddle. Once the gas had left, the ligand moved to another atom.", "r²SCAN+rVV10": -0.56, "HSE06-D3(BJ)": -0.51, "rev-vdW-DF2": -0.32, "RPBE": 0.64, "ωB97M-V": -0.61}, {"member": "CH₃", "note": "F* + B(CH₃)₃ → CH₃* + BF(CH₃)₂. B goes to a terminal F that isn't bonded to that Al atom. In r²SCAN+rVV10 this path's own products lie 1.3 eV above the saddle.", "r²SCAN+rVV10": -0.07, "HSE06-D3(BJ)": 0.04, "rev-vdW-DF2": 0.11, "RPBE": 1.06, "ωB97M-V": 0.0}, {"member": "Cl", "note": "F* + BCl₃ → Cl* + BFCl₂. B goes to a terminal F that isn't bonded to that Al atom. The B–F bond forms before the path's start. A rough scan in DFT found no higher saddle on the way into that adduct. In r²SCAN+rVV10 this path's own products lie 0.4 eV above the saddle. In r²SCAN+rVV10 another proposed path, which wasn't followed, has a saddle 0.2 eV lower. Once the gas had left, the ligand moved to another atom. Its own record lists a doubt. Its saddle is very loose, or another motion's.", "r²SCAN+rVV10": -0.62, "HSE06-D3(BJ)": -0.48, "rev-vdW-DF2": -0.35, "RPBE": 0.58, "ωB97M-V": -0.63}], "agreement": {"margin": 0.03, "all methods but RPBE": {"on_each_member's_sign": {"agree": 2, "disagree": 1}, "on_each_pair's_order": {"agree": 2, "disagree": 0, "too_close_to_tell": 1}}, "all methods": {"on_each_member's_sign": {"agree": 0, "disagree": 3}, "on_each_pair's_order": {"agree": 2, "disagree": 0, "too_close_to_tell": 1}}, "HSE06-D3(BJ) against r²SCAN+rVV10": {"on_each_member's_sign": {"agree": 2, "disagree": 1}, "on_each_pair's_order": {"agree": 2, "disagree": 0, "too_close_to_tell": 1}, "mean_difference": 0.1, "mean_absolute_difference_as_percent_of_the_mean_size": 24.0, "mean_absolute_difference_in_changes_between_members_as_percent_of_their_mean_size": 16.4}, "rev-vdW-DF2 against r²SCAN+rVV10": {"on_each_member's_sign": {"agree": 2, "disagree": 1}, "on_each_pair's_order": {"agree": 2, "disagree": 0, "too_close_to_tell": 1}, "mean_difference": 0.23, "mean_absolute_difference_as_percent_of_the_mean_size": 55.2, "mean_absolute_difference_in_changes_between_members_as_percent_of_their_mean_size": 16.4}, "ωB97M-V against r²SCAN+rVV10": {"on_each_member's_sign": {"agree": 2, "disagree": 0, "too_close_to_tell": 1}, "on_each_pair's_order": {"agree": 2, "disagree": 0, "too_close_to_tell": 1}, "mean_difference": 0.00333, "mean_absolute_difference_as_percent_of_the_mean_size": 10.4, "mean_absolute_difference_in_changes_between_members_as_percent_of_their_mean_size": 21.8}, "RPBE against r²SCAN+rVV10": {"on_each_member's_sign": {"agree": 0, "disagree": 3}, "on_each_pair's_order": {"agree": 3, "disagree": 0}, "mean_difference": 1.18, "mean_absolute_difference_as_percent_of_the_mean_size": 282.4, "mean_absolute_difference_in_changes_between_members_as_percent_of_their_mean_size": 12.7}}}, {"quantity": "the adsorption energy, in eV", "methods_and_checks": ["A model of a step in thermal atomic layer etching. Materials and reagents are varied systematically, so this pair needn't be a known or workable etch. A star marks what is bound to the surface. Each gas is the one written molecule, though some would condense or form dimers, as those of Al and Ga do strongly. Plane-wave PAW DFT on slabs in the DFT code, with no zero-point terms. A learned potential proposed the structures, r²SCAN+rVV10 converged them, and any other method is a single point on those. This sort missed our check against the temperatures at which chlorosilanes begin to exchange Cl for F on fluoride powders, which tests only an order. Over 14 cases, the path's highest point over the free reagent in r²SCAN+rVV10 put 16 of 22 like pairs (73%) in the measured order, where the mark was 75% and chance gives 50%. No other reagent or sort of surface was tested. Si(CH₃)₄, which doesn't react, lay above SiCl₄ on 5 of the 5 fluorides that have both values, where the mark was 5 of 6. No single step's measured barrier was found. RPBE has no dispersion term, so can put a state that dispersion binds, as it does a large adsorbed molecule, far too high. The methods' agreement is therefore also counted without it. A search with twice the effort and another seed led DFT to a highest saddle or a product over 0.1 eV lower in 8 of 28 repeated cases (by up to 1.19 eV), and to another sort of outcome in 3. On bare oxides alone, it found a lower one in 4 of 7. "], "members": [{"member": "Br", "note": "F* + BBr₃ → Br* + BFBr₂. The gas is bound as an adduct, by its B to the surface's F. Once the gas had left, the ligand moved to another atom.", "r²SCAN+rVV10": -1.15, "HSE06-D3(BJ)": -1.1, "rev-vdW-DF2": -0.84, "RPBE": 0.27, "ωB97M-V": -1.13}, {"member": "CH₃", "note": "F* + B(CH₃)₃ → CH₃* + BF(CH₃)₂.", "r²SCAN+rVV10": -0.74, "HSE06-D3(BJ)": -0.63, "rev-vdW-DF2": -0.55, "RPBE": 0.25, "ωB97M-V": -0.71}, {"member": "Cl", "note": "F* + BCl₃ → Cl* + BFCl₂. The gas is bound as an adduct, by its B to the surface's F. Once the gas had left, the ligand moved to another atom. Its own record lists a doubt.", "r²SCAN+rVV10": -1.08, "HSE06-D3(BJ)": -0.98, "rev-vdW-DF2": -0.8, "RPBE": 0.17, "ωB97M-V": -1.07}], "agreement": {"margin": 0.03, "all methods but RPBE": {"on_each_member's_sign": {"agree": 3, "disagree": 0}, "on_each_pair's_order": {"agree": 3, "disagree": 0}}, "all methods": {"on_each_member's_sign": {"agree": 0, "disagree": 3}, "on_each_pair's_order": {"agree": 1, "disagree": 1, "too_close_to_tell": 1}}, "HSE06-D3(BJ) against r²SCAN+rVV10": {"on_each_member's_sign": {"agree": 3, "disagree": 0}, "on_each_pair's_order": {"agree": 3, "disagree": 0}, "mean_difference": 0.0867, "mean_absolute_difference_as_percent_of_the_mean_size": 8.8, "mean_absolute_difference_in_changes_between_members_as_percent_of_their_mean_size": 14.6}, "rev-vdW-DF2 against r²SCAN+rVV10": {"on_each_member's_sign": {"agree": 3, "disagree": 0}, "on_each_pair's_order": {"agree": 3, "disagree": 0}, "mean_difference": 0.26, "mean_absolute_difference_as_percent_of_the_mean_size": 26.3, "mean_absolute_difference_in_changes_between_members_as_percent_of_their_mean_size": 29.3}, "ωB97M-V against r²SCAN+rVV10": {"on_each_member's_sign": {"agree": 3, "disagree": 0}, "on_each_pair's_order": {"agree": 3, "disagree": 0}, "mean_difference": 0.02, "mean_absolute_difference_as_percent_of_the_mean_size": 2.0, "mean_absolute_difference_in_changes_between_members_as_percent_of_their_mean_size": 4.9}, "RPBE against r²SCAN+rVV10": {"on_each_member's_sign": {"agree": 0, "disagree": 3}, "on_each_pair's_order": {"agree": 1, "disagree": 1, "too_close_to_tell": 1}, "mean_difference": 1.22, "mean_absolute_difference_as_percent_of_the_mean_size": 123.2, "mean_absolute_difference_in_changes_between_members_as_percent_of_their_mean_size": 104.9}}}, {"quantity": "the reaction energy, in eV", "methods_and_checks": ["A model of a step in thermal atomic layer etching. Materials and reagents are varied systematically, so this pair needn't be a known or workable etch. A star marks what is bound to the surface. Each gas is the one written molecule, though some would condense or form dimers, as those of Al and Ga do strongly. Plane-wave PAW DFT on slabs in the DFT code, with no zero-point terms. A learned potential proposed the structures, r²SCAN+rVV10 converged them, and any other method is a single point on those. This sort missed our check against the temperatures at which chlorosilanes begin to exchange Cl for F on fluoride powders, which tests only an order. Over 14 cases, the path's highest point over the free reagent in r²SCAN+rVV10 put 16 of 22 like pairs (73%) in the measured order, where the mark was 75% and chance gives 50%. No other reagent or sort of surface was tested. Si(CH₃)₄, which doesn't react, lay above SiCl₄ on 5 of the 5 fluorides that have both values, where the mark was 5 of 6. No single step's measured barrier was found. RPBE has no dispersion term, so can put a state that dispersion binds, as it does a large adsorbed molecule, far too high. The methods' agreement is therefore also counted without it. A search with twice the effort and another seed led DFT to a highest saddle or a product over 0.1 eV lower in 8 of 28 repeated cases (by up to 1.19 eV), and to another sort of outcome in 3. On bare oxides alone, it found a lower one in 4 of 7. "], "members": [{"member": "Br", "note": "F* + BBr₃ → Br* + BFBr₂. Once the gas had left, the ligand moved to another atom. A first search with the ligand held on the reacting atom put it 0.7 eV higher in r²SCAN+rVV10.", "r²SCAN+rVV10": -0.31, "HSE06-D3(BJ)": -0.36, "rev-vdW-DF2": -0.26, "RPBE": -0.14, "ωB97M-V": -0.38}, {"member": "CH₃", "note": "F* + B(CH₃)₃ → CH₃* + BF(CH₃)₂.", "r²SCAN+rVV10": 1.25, "HSE06-D3(BJ)": 1.21, "rev-vdW-DF2": 1.16, "RPBE": 1.26, "ωB97M-V": 1.19}, {"member": "Cl", "note": "F* + BCl₃ → Cl* + BFCl₂. Once the gas had left, the ligand moved to another atom. A first search with the ligand held on the reacting atom put it 0.6 eV higher in r²SCAN+rVV10. Its own record lists a doubt.", "r²SCAN+rVV10": -0.25, "HSE06-D3(BJ)": -0.29, "rev-vdW-DF2": -0.21, "RPBE": -0.12, "ωB97M-V": -0.3}], "agreement": {"margin": 0.03, "all methods but RPBE": {"on_each_member's_sign": {"agree": 3, "disagree": 0}, "on_each_pair's_order": {"agree": 3, "disagree": 0}}, "all methods": {"on_each_member's_sign": {"agree": 3, "disagree": 0}, "on_each_pair's_order": {"agree": 2, "disagree": 0, "too_close_to_tell": 1}}, "HSE06-D3(BJ) against r²SCAN+rVV10": {"on_each_member's_sign": {"agree": 3, "disagree": 0}, "on_each_pair's_order": {"agree": 3, "disagree": 0}, "mean_difference": -0.0433, "mean_absolute_difference_as_percent_of_the_mean_size": 7.2, "mean_absolute_difference_in_changes_between_members_as_percent_of_their_mean_size": 0.6}, "rev-vdW-DF2 against r²SCAN+rVV10": {"on_each_member's_sign": {"agree": 3, "disagree": 0}, "on_each_pair's_order": {"agree": 3, "disagree": 0}, "mean_difference": 0.0, "mean_absolute_difference_as_percent_of_the_mean_size": 9.9, "mean_absolute_difference_in_changes_between_members_as_percent_of_their_mean_size": 9.0}, "ωB97M-V against r²SCAN+rVV10": {"on_each_member's_sign": {"agree": 3, "disagree": 0}, "on_each_pair's_order": {"agree": 3, "disagree": 0}, "mean_difference": -0.06, "mean_absolute_difference_as_percent_of_the_mean_size": 9.9, "mean_absolute_difference_in_changes_between_members_as_percent_of_their_mean_size": 1.3}, "RPBE against r²SCAN+rVV10": {"on_each_member's_sign": {"agree": 3, "disagree": 0}, "on_each_pair's_order": {"agree": 2, "disagree": 0, "too_close_to_tell": 1}, "mean_difference": 0.103, "mean_absolute_difference_as_percent_of_the_mean_size": 17.1, "mean_absolute_difference_in_changes_between_members_as_percent_of_their_mean_size": 10.3}}}]}